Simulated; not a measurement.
{"defect": "a regular O atom, as a place where a carrier may trap itself", "place": "0.9 Å into the amorphous SiO₂ from interface 2, monoclinic HfO₂(001) over amorphous SiO₂", "stack": "monoclinic HfO₂(001) on amorphous SiO₂", "series": ["regular sites of one stack as traps, in a stack of monoclinic HfO₂(001) on amorphous SiO₂"], "model": "The clean cell has 267 atoms and is 11.5 × 11.6 Å in the plane. It repeats 13 Å of monoclinic HfO₂ and 14 Å of amorphous SiO₂, with no vacuum. The periodic stack has 13 Å of monoclinic HfO₂(001), at its own lattice, and 14 Å of amorphous SiO₂, with two abrupt interfaces and no hydrogen. The glass was melted and quenched between the crystal's faces, with springs to keep the crystal whole, on the learned potential NEP89, and then annealed on the learned potential PET-MAD, while a restraint kept the layers from polarising along the normal. This one was chosen from 8 that r²SCAN relaxed, by their energies, gaps, built-in fields and odd coordinations. r²SCAN aged it by keeping whichever of 377 local disturbances lowered it, and relaxed its atoms and its period. It is one model of many possible local structures.", "method": "Plane-wave PAW DFT in our DFT code, with waves that fade out about a cutoff of 510 eV and end at 561, the one k-point (¼, ¼, ¼) and 0.01 eV of Gaussian smearing. The meta-GGA r²SCAN and the screened hybrid HSE06 each relaxed all the atoms, at a fixed lattice. The learned potential PET-MAD, which knows no charge, relaxed 38 starts near this site and proposed 6 forms. Rough neutral single points, and then the relaxed states' orbitals, suggested which charges could be stable with the Fermi level between about -0.6 and 6.9 eV on HSE06's scale below. No charge past ±4 was tried, nor past ±2 in a cell that differs from the clean one only by an O atom or an added H. r²SCAN relaxed the likeliest forms, and some that were built by rule, with the charge +2, +1 or 0. In each charge that it held, it also relaxed any new form among the lowest two that another learned potential found from those forms and 32 or more distortions. That search had two rounds, whose starts and forms are counted together, repeats included. The second had more and other distortions, and handed up to twice as many forms to r²SCAN. HSE06 relaxed the lowest of them and further starts, with the charge +2, +1 or 0. Each charge's lowest state was then solved again, in every functional, with a free spin and a search for lower electronic states. A charge counts only if it stays at the defect. Its periodic images are removed by this study's own solution of Komsa and Pasquarello's model, with a Gaussian charge and a fitted dipole between layers of calculated permittivity, lined up at the far atoms. As a check, HSE06 relaxed each state again in a cell of twice the area, without that search. A layer's band edges are calculated apart, in the same functional on a k-mesh, and lined up by the potential at its inner atoms. They are the bulk material's, and lack a thin layer's confinement, though a monolayer's are those of the lone sheet. A crystal's have r²SCAN's shift from spin–orbit coupling, which nothing else has, and a glass's lie in the tails of its bands. No energy has vibrations or temperature.", "known_errors": "Against 10 measured levels of dangling bonds at Si and SiC under SiO₂, HSE06 was 0.58 eV off on average (28% of the gap). That failed our check, as it did no better between like cases than predicting no change. On Si its +1/0 levels were on average 0.31 eV too low (28%), and its 0/−1 levels 0.13 eV too high (12%). On SiC those of a C adatom over a second-layer C, which may not be the measured centre, were 2.01 eV too high (62%). Against 46 measured levels of main-group defects in bulk crystals, placed in the middle of such stacks' channels, HSE06 gave a value for 43, and was 0.13 eV off on average (7% of the gap). That missed our marks, but beat predicting no change between like cases. Against 24 measured levels of transition metals placed likewise, HSE06 was 0.18 eV off on average (13% of the gap). That passed our check. Against 9 measured levels in insulators, which are less surely assigned, HSE06 gave a value for 7, and was 0.54 eV off on average (8% of the insulator's calculated gap), mostly too low. That missed our marks, but beat predicting no change between like cases. Against 36 measured valence offsets at insulators, HSE06 was 0.73 eV off on average (36% of their size), mostly too low. That missed our marks, but beat predicting no change between like cases. HSE06's isotropic hyperfine couplings were a median of 22% from 9 measured ones. That missed our marks, but beat predicting no change between like cases. This stack's HSE06 barrier for holes from monoclinic HfO₂ into amorphous SiO₂, as a mean over its interfaces, is 0.44 eV (43%) under the median of 2 laboratories' measurements. A 4×4 k-mesh moved r²SCAN's formation energies of seven defects by up to 0.03 eV (about 1%) in a stack on Si that is 12 Å wide, and a Si vacancy's by 0.18 eV (about 5%) in one of 11 Å. The search for forms had one round unless the method says two, and it can miss a lower one, above all in a glass. After one round, a harder search put some charge over 0.1 eV lower in r²SCAN in 18 of 70 random defects, by 0.55 eV on average (19% of those formation energies) and up to 1.3. After two, a third round did so in 8 of 50 others, by 0.47 eV on average (23% of those formation energies) and up to 1.0. A state with fewer than two unpaired electrons had our DFT code's light search for lower electronic states, and its standard one lowered none of 180 such states. In 139 defects, VASP's r²SCAN levels on the same structures differed by 0.02 eV on average (0.8% of the first layer's HSE06 gap).", "notes": ["The clean stack has this site as it stands, so the formation energies are only those of charging or reshaping it.", "The defect may have further levels in its own layer's wider gap, since a charge whose orbital lies in the bands of monoclinic HfO₂ can't be kept on it here."], "conventions": "Edges, levels and orbitals count from each functional's own valence edge of monoclinic HfO₂, where that layer comes nearest to the defect. A formation energy has the Fermi level there. Atoms keep their numbers in the clean stack. The near atoms' places count from the defect's centre, with z across the layers. Each is at its periodic image nearest that, so a bond may cross the cell's edge. An IAO charge is an atom's charge in our DFT code's intrinsic atomic orbitals. A distortion includes any shift of whole layers against each other, which so small a cell can exaggerate.", "the_site_in_the_clean_stack_in_HSE06": {"atoms": [{"atom": "O207", "bonds_angstrom": ["Si 1.600", "Hf 2.011"], "bond_angles_degrees": [127.7], "iao_charge": -0.85}]}, "band_edges_eV": {"HSE06": {"monoclinic HfO₂": {"valence": 0.0, "conduction": 5.68}, "amorphous SiO₂": {"valence": -0.61, "conduction": 6.86}}, "HISS": {"monoclinic HfO₂": {"valence": 0.0, "conduction": 6.51}, "amorphous SiO₂": {"valence": -0.67, "conduction": 7.87}}, "TASK": {"monoclinic HfO₂": {"valence": 0.0, "conduction": 5.51}, "amorphous SiO₂": {"valence": -0.54, "conduction": 7.95}}, "r²SCAN": {"monoclinic HfO₂": {"valence": 0.0, "conduction": 4.58}, "amorphous SiO₂": {"valence": -0.5, "conduction": 5.86}}, "G₀W₀ from HSE06, in the bulk crystal, on HSE06's scale, with no like correction to the defect's levels": {"known_error": "G₀W₀'s edges aren't shown to be better than the hybrids'. It has no vertex terms or vibrations, its gap of Si is 1.41 eV, or 26% over the 1.12 measured at room temperature, and a start from r²SCAN made seven crystals' gaps 6 to 15% narrower.", "monoclinic HfO₂": {"valence": -0.84, "conduction": 5.76}}}, "lowest held charges as the Fermi level rises through the gap of monoclinic HfO₂": {"HSE06": ["+1", "0"], "HISS": ["+1", "0"], "TASK": ["0"], "r²SCAN": ["0"]}, "charge_states": [{"charge": "+1", "formation_energy_eV": {"HSE06": -0.74, "HISS": -1.32}, "in_HSE06": {"net_spin_moment_mu_B": 1, "atoms": [{"atom": "O207", "bonds_angstrom": {"Si173": 1.608, "Hf3": 2.019}, "bond_angles_degrees": [138.9], "iao_charge": -0.82, "iao_charge_in_the_clean_stack": -0.85}, {"atom": "O204", "bonds_angstrom": {"Hf6": 2.085, "Hf3": 2.113}, "bond_angles_degrees": [152.7], "iao_charge": -0.41, "iao_charge_in_the_clean_stack": -0.69}], "largest_move_of_a_host_atom_angstrom": {"within 5 Å": 0.27, "beyond": 0.13}, "hirshfeld_spins": {"O204": 0.8}, "hyperfine_couplings_MHz": [{"atom": "O204", "isotope": "O-17", "isotropic": -48.7, "principal_values": [-306.8, 79.6, 81.2]}, {"atom": "O207", "isotope": "O-17", "isotropic": -7.1, "principal_values": [-32.3, 5.4, 5.8]}, {"atom": "O252", "isotope": "O-17", "isotropic": -8.1, "principal_values": [-20.5, -2.0, -1.8]}, {"atom": "O123", "isotope": "O-17", "isotropic": -6.9, "principal_values": [-20.2, -0.3, -0.2]}], "localised_orbitals": [{"eV": 1.9, "spin": "down", "filling": 0.0, "share_on_the_near_atoms": 0.85, "largest_shares": {"O204": 0.72}}], "included_correction_for_periodic_images_eV": 0.04, "near_atoms_angstrom": {"O207": [0.05, 0.08, 0.12], "Si173": [1.31, -0.78, -0.38], "Hf3": [-0.49, 1.19, 1.72], "O205": [2.32, 0.2, -1.21], "O258": [2.0, -1.36, 1.03], "O148": [1.1, -2.01, -1.42], "O204": [1.54, 1.72, 1.55], "O125": [-0.05, -0.49, 2.81], "O243": [-2.52, 1.12, 0.96], "O234": [-0.64, 3.18, 0.67], "Hf7": [0.88, -2.25, 2.59], "O209": [-3.1, -1.55, 1.0], "O131": [-0.53, -3.16, 1.67], "O216": [-2.29, 2.8, -1.15], "Si187": [-3.07, 2.46, 0.22], "Si169": [3.82, 0.6, -0.88], "Si164": [-1.01, 3.79, -0.81], "Hf6": [3.42, 2.14, 2.36]}}, "change of HSE06's formation energy in a cell of twice the area, eV": 0.0}, {"charge": "0", "formation_energy_eV": {"HSE06": 0.0, "HISS": 0.0, "r²SCAN": 0.0}, "in_HSE06": {"net_spin_moment_mu_B": 0, "atoms": [{"atom": "O207", "bonds_angstrom": {"Si173": 1.6, "Hf3": 2.011}, "bond_angles_degrees": [127.6], "iao_charge": -0.85, "iao_charge_in_the_clean_stack": -0.85}], "largest_move_of_a_host_atom_angstrom": {"within 5 Å": 0.0, "beyond": 0.0}, "included_correction_for_periodic_images_eV": 0.0, "near_atoms_angstrom": {"O207": [0.0, 0.0, 0.0], "Si173": [1.33, -0.79, -0.42], "Hf3": [-0.26, 1.21, 1.59], "O258": [1.99, -1.36, 1.01], "O205": [2.34, 0.21, -1.22], "O204": [1.63, 1.62, 1.53], "O148": [1.17, -2.03, -1.47], "O125": [-0.1, -0.46, 2.79], "O243": [-2.5, 1.13, 1.0], "O234": [-0.62, 3.19, 0.66], "Hf7": [0.87, -2.2, 2.58], "O209": [-3.07, -1.55, 1.0], "O131": [-0.5, -3.18, 1.66], "O216": [-2.3, 2.79, -1.12], "Si187": [-3.06, 2.45, 0.27], "Si164": [-1.02, 3.79, -0.81], "Si169": [3.86, 0.56, -0.91]}}, "change of HSE06's formation energy in a cell of twice the area, eV": 0.0}], "charges_tried_and_not_held": {"HSE06": {"+2": "the charge or a change of bonds went elsewhere in the stack"}, "r²SCAN": {"+2": "the charge or a change of bonds went elsewhere in the stack", "+1": "a hole lay in the stack's own filled states, wholly or in part"}}, "agreement_of_the_functionals": {"formation_energies_of_one_sign": "1 of 1"}, "run_times": ["r²SCAN relaxation in our DFT code (267 atoms): 128 s on 16 vCPUs (AMD EPYC).", "search of the defect's forms with the learned potential PET-MAD, 2 runs (267 atoms): 121 to 209 s each on 16 vCPUs (Intel Xeon).", "r²SCAN single point with a search for lower states in our DFT code (267 atoms): 174 s on 32 vCPUs (AMD EPYC).", "r²SCAN rough single points on the proposed forms in our DFT code (267 atoms): 216 s on 16 vCPUs (Intel Xeon 6975P-C).", "r²SCAN relaxation in our DFT code, 6 runs (267 atoms): 12 to 36 s each on one H100.", "relaxations with a learned potential, and not DFT, 2 runs (267 atoms): 10 to 16 s each on one shared H100.", "r²SCAN single point with a search for lower states in our DFT code (267 atoms): 18 s on one H100.", "HSE06 relaxation in our DFT code (267 atoms): 445 s on 32 vCPUs (AMD EPYC).", "HSE06 single point with a search for lower states in our DFT code (267 atoms): 61 s on one H200.", "HSE06 relaxation in our DFT code, 6 runs (267 to 534 atoms): 21 to 152 s each on one H100.", "HSE06 single point with a search for lower states in our DFT code, 3 runs (267 atoms): 68 to 88 s each on one H100.", "HISS single point with a search for lower states in our DFT code, 2 runs (267 atoms): 85 to 101 s each on one H100.", "HISS single point with a search for lower states in our DFT code (267 atoms): 89 s on one H200.", "TASK single point with a search for lower states in our DFT code, 2 runs (267 atoms): 20 s each on one H100.", "TASK single point with a search for lower states in our DFT code (267 atoms): 20 s on one H200."]}